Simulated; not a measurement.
{"formula": "YbPtGe", "space_group": "Pnma", "property": "orbital make-up of the electronic states", "method": {"name": "r²SCAN, with Löwdin's projections of the states", "program": "our DFT code", "known_error": "In our tests on 61 crystals, our DFT code and VASP agreed within 0.05 eV on a centre and 1 point on a share nine times in ten, but another choice of orbitals often changes a share by 10 to 60% of itself, and typically moves a centre by 0.1 eV, or by 0.3 for an early metal's d and 0.7 for a metal's p."}, "notes": ["Our DFT code projects the states on free atoms' orbitals, made orthogonal by Löwdin's method, and our own script averages over energy, so counts and shares are approximate.", "A shell's centre is the mean energy of the middle 80% of its filled states, over all its element's atoms, and its marks are the means around their 10% and 90% points. Its count includes its share of the bonds, so a formally empty shell has one too.", "Energies are from the Fermi level, and states are counted down to −12 eV, or −17 for Yb 5d, Ge 4s and Ge 4p. A shell may have gaps between its marks, so its centre is a mean and needn't be a level. Weight in a distant band can pull a mark far out, and the centre too.", "Densities of states are of both spins, and are converged to about 5%, except beside narrow peaks and in dips. Those at the Fermi level are averaged over about 0.1 eV, so beside a steep edge they take in its tail.", "The rest of the states lies in shells that aren't named, such as most elements' outer s, or in no orbital, as between the atoms. Most metals' empty p shells aren't projected on, so their neighbours' counts and shares take in part of that weight.", "The d shell of Yb is wide enough to take in part of the neighbours' states, so its weight in the filled states and at the Fermi level can be too high.", "These states are calculated without spin–orbit coupling, which would split Pt 5d and Yb 4f.", "The remaining notes are on the crystal's structure and ground state.", "A real form can lie above another if it is made at high pressure or temperature. DFT can also misrank two forms, as r²SCAN puts rutile above anatase, and hcp Co above bcc.", "r²SCAN binds trivalent Yb too weakly, by about 0.6 eV for each Yb atom beyond its usual error, and divalent YbCl₂ by 0.4, in our tests against measurement. It also puts Yb's filled 4f levels too high, which narrows the gap of a compound of divalent Yb or closes it."], "caution": "The crystal's structure or ground state is in some doubt; see the notes after the results.", "structure": {"cell": {"a": 7.008, "b": 4.374, "c": 7.481}, "sites": [["Yb", "4c", 0.0051, 0.25, 0.2027], ["Pt", "4c", 0.2965, 0.25, 0.913], ["Ge", "4c", 0.1885, 0.25, 0.5859]], "relaxed_in": "r²SCAN", "starting_structure": "a calculated one from the Materials Project"}, "values": {"filled_shells": {"Yb 5d": {"electrons_per_atom": 1.9, "centre_eV": -3.87, "lower_mark_eV": -9.5, "upper_mark_eV": -0.5}, "Yb 4f": {"electrons_per_atom": 13.7, "centre_eV": -0.33, "lower_mark_eV": -0.5, "upper_mark_eV": -0.2}, "Pt 5d": {"electrons_per_atom": 8.9, "centre_eV": -3.65, "lower_mark_eV": -5.0, "upper_mark_eV": -2.0}, "Ge 4s": {"electrons_per_atom": 1.3, "centre_eV": -9.06, "lower_mark_eV": -10.4, "upper_mark_eV": -3.1}, "Ge 4p": {"electrons_per_atom": 2.8, "centre_eV": -3.32, "lower_mark_eV": -5.7, "upper_mark_eV": -0.6}}, "states_at_the_fermi_level_per_eV_per_atom": 0.96, "mean_states_per_eV_per_atom_in_ranges_from_the_fermi_level": {"−1.5 to 0 eV": 3.52, "−0.3 to 0 eV": 6.19, "0 to 0.3 eV": 0.65, "0 to 1.5 eV": 0.38}, "shares_at_the_fermi_level_percent": {"Yb 4f": 54, "Ge 4p": 18, "Yb 5d": 13, "Pt 5d": 10, "Ge 4s": 1, "the rest": 4}, "states_at_the_fermi_level_per_eV_per_atom_of_its_element": {"Yb 5d": 0.38, "Yb 4f": 1.56, "Pt 5d": 0.28, "Ge 4s": 0.036, "Ge 4p": 0.51}}, "ground_state": {"method": "r²SCAN", "program": "our DFT code", "energy_above_hull_meV_per_atom": 6, "magnetic_order": "none"}, "notes_on_the_results": {"notes": ["Within 1.5 eV of the Fermi level the density of states, per eV and atom and averaged over about 0.1 eV, is highest (17.53) at −0.30 eV. It stays above half of that from −0.42 to −0.23 eV. Within 1.5 eV of the Fermi level it is lowest (0.20) at +1.40 eV.", "The remaining notes are on the crystal's structure and ground state.", "The crystal lies 6 meV per atom above another structure of this formula, one built by analogy with a form of SmPtGe, in space group Pmmn.", "Spin–orbit coupling takes the ground state's density of states at the Fermi level from 0.96 to 2.05 per eV per atom. So large a change may come from a sharp peak, and is then unreliable."]}, "run_times": {"this_property": ["Our DFT code, r²SCAN single point with density of states (12 atoms, 200 k-points, 1,350-point k-mesh for the density of states): 51 s on 16 vCPUs (AMD EPYC)."]}}